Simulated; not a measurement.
{"material": "A monolayer of Ga₂S₃, of α-In₂Se₃'s type, at −2% biaxial strain", "series": ["A monolayer of Ga₂S₃: the biaxial strain changes"], "method": "Plane-wave PAW DFT in VASP, with static nuclei and a dipole correction, for a free-standing layer. It's relaxed in r²SCAN+rVV10 at 600 eV and 9×9 k-points, and everything is relaxed again in each of r²SCAN, PBEsol and LDA. The strain is from each method's own relaxed lattice (positive is tensile), and is held. No larger cell was tried, so an antipolar or other form could lie lower. HSE06 gives single points on the r²SCAN+rVV10 structures, at 350 eV and 9×9 k-points. Levels are generalised Kohn–Sham ones, on the mesh and the lines of symmetry, or for HSE06 on its mesh and at the main method's edges and valleys. Spin–orbit coupling is left out unless it's named, and starts with spin were tried in r²SCAN+rVV10. The layer's type of structure is assumed, and it may never have been made in that form. The polar form is tested by shaking it and relaxing it again without symmetry, in one cell. A reversal is the same in every cell, on the polar form's lattice. Its path is a climbing-image elastic band without symmetry, by way of the lowest of several forms that lie midway between the polarities. Any other of those that lies under that band's top gets a band too, and the lowest top, to within 1%, is the barrier. It's tested for a lower way beside it, by its curvatures or, if it's a midway form, by a shake. HSE06's barrier is only the highest of its energies at the summits and wells of r²SCAN+rVV10's path, and not its own saddle's. Real layers switch by nuclei and moving walls, so the barrier gives no coercive field or Curie temperature. The FFT grids are set by hand, so that compared runs share them, and VASP warns wherever one is under its accurate size.", "definitions": "The cell is hexagonal, with 5 atoms. In the polar form the planes are stacked as AbBcA from the bottom, so that the lower metal is fourfold and the upper one sixfold, and reversal swaps those. The polar shift is the middle anion's height over the metals' mean. A metal counts as sixfold if its second distance to that anion is under 1.38 times its first, unless both metals' are over 1.3 times and they have slid over 0.3 of the lattice constant from the stacking AbCaB. The potential's step is the electrostatic potential in the vacuum above less that below, and so is positive where the dipole points up. An electron's vacuum level is that much higher below than above. The polarisation is the dipole per area, which is ε₀ times the step. The barrier is the top of the path over the polar form, with that form's lattice held.", "known_errors": ["Against measurements, r²SCAN+rVV10's mean absolute error, as a share of their mean, is 0.4% for lattice constants (16 values; 8% in changes between like cases, with 15 of 16 the right way; mark met); 21% for polar displacements in the types of NbOI₂ and CuInP₂S₆ (8 values, mostly too low; 33% in changes between like cases, with 5 of 5 the right way; mark missed); 5% for the metals' pairing in NbOI₂'s type (3 values, mostly too high; 16% in changes between like cases, with 3 of 3 the right way; mark met); and it's right on whether one cell is polar, antipolar or centred for 17 of 17 compounds (mark met). The marks are our own, and were set beforehand. Nearly all those measurements are of bulk crystals, and some at room temperature. They don't include the lattices of SnS, SnSe, GeS or GeSe, on which the methods differ far more.", "Polarisations and barriers weren't checked against measurements. In an early sample of these monolayers, r²SCAN+rVV10's barriers differ from the RPA's by 4.6% (4 cases, mostly above, and 8% at worst). A barrier depends steeply on the lattice. Repeats with other shakes and four times the search found no lower form, and moved the relaxed barriers by up to 0.2 meV a cell in SnS, GeSe and In₂Se₃, and 2.5 meV (0.9%) in CuInP₂S₆.", "In an early sample, Quantum ESPRESSO differs from VASP by 0.1% (2 cases, mostly below, and 0.8% at worst) in the polarisation, and 3.0% (2 cases, and 47% at worst) in the barrier. Each such percentage is the sum of the differences' sizes over the sum of the values'. A later case can differ by more than the sample's worst.", "Band edges and gaps weren't checked against measurements. These methods' gaps, HSE06's included, are usually under a free layer's quasiparticle gap."], "verdict": {"r²SCAN+rVV10": "The polar form is a local minimum.", "r²SCAN": "The polar form is a local minimum.", "PBEsol": "The polar form is a local minimum.", "LDA": "The polar form is a local minimum.", "methods_agree_on_whether_it_has_a_stable_polar_form": "yes"}, "form_relaxed_from_a_polar_start": {"r²SCAN+rVV10": {"lattice_A": [3.521], "thickness_A": 5.98, "polar_shift_A": 0.315}, "r²SCAN": {"lattice_A": [3.536], "thickness_A": 5.97, "polar_shift_A": 0.315}, "PBEsol": {"lattice_A": [3.515], "thickness_A": 5.99, "polar_shift_A": 0.327}, "LDA": {"lattice_A": [3.484], "thickness_A": 5.95, "polar_shift_A": 0.326}, "r²SCAN+rVV10_bonds_A": ["Ga: 1 S at 2.19, 3 S at 2.30", "Ga: 3 S at 2.34, 3 S at 2.56"], "tension_along_x_and_y_N_per_m": {"r²SCAN+rVV10": [-3.54, -3.54], "r²SCAN": [-3.47, -3.47], "PBEsol": [-3.22, -3.22], "LDA": [-3.39, -3.39]}, "polarisation_pC_per_m": {"r²SCAN+rVV10": -14.62, "r²SCAN": -14.46, "PBEsol": -13.47, "LDA": -13.76, "HSE06": -15.24}, "potential's_step_V": {"r²SCAN+rVV10": -1.651, "r²SCAN": -1.634, "PBEsol": -1.521, "LDA": -1.554, "HSE06": -1.721}, "gap_eV": {"r²SCAN+rVV10": 2.092, "r²SCAN": 2.123, "PBEsol": 1.668, "PBEsol with spin–orbit coupling": 1.667, "LDA": 1.59, "HSE06": 2.664}, "valence_and_conduction_edges_against_the_vacuum_above_eV": {"r²SCAN+rVV10": [-7.01, -4.918], "r²SCAN": [-7.016, -4.892], "PBEsol": [-6.63, -4.962], "PBEsol with spin–orbit coupling": [-6.628, -4.961], "LDA": [-6.763, -5.173], "HSE06": [-7.359, -4.695]}, "their_places": {"r²SCAN+rVV10": ["0.27 of the way from Γ to M", "M"], "PBEsol with spin–orbit coupling": ["0.27 of the way from Γ to M", "M"], "HSE06": ["0.27 of the way from Γ to M", "M"]}}, "other_forms'_energies_on_that_lattice_meV_per_cell": {"with sixfold metals and the middle anion centred (AbCaB)": {"r²SCAN+rVV10": 344.14, "r²SCAN": 394.39, "PBEsol": 251.19, "LDA": 236.9, "HSE06": 389.4}, "with both metals fourfold": {"r²SCAN+rVV10": 124.59, "r²SCAN": 112.93}, "polar, but stacked as AbBaC": {"r²SCAN+rVV10": 8.2, "r²SCAN": 7.55, "PBEsol": 10.65, "LDA": 12.4}, "with sixfold metals and the middle anion off-centre": {"PBEsol": 99.86, "LDA": 92.71}}, "reversal_with_the_lattice_held": {"barrier_meV_per_cell": {"r²SCAN+rVV10": 124.59, "r²SCAN": 112.93, "PBEsol": 99.86, "LDA": 92.71, "HSE06": 107.53}, "methods_agree_that_the_top_is_above_the_polar_form": "yes", "route": {"r²SCAN+rVV10": "By the form with both metals fourfold, which is its top to within 0.5 meV.", "r²SCAN": "By the form with both metals fourfold, which is its top to within 0.5 meV.", "PBEsol": "By the form with sixfold metals and the middle anion off-centre, which is its top to within 0.5 meV.", "LDA": "By the form with sixfold metals and the middle anion off-centre, which is its top to within 0.5 meV."}, "r²SCAN+rVV10_path": {"note": "The second half is the first one's image.", "distance_over_all_atoms_A": [0.0, 0.29, 0.57, 0.84, 1.12, 1.39, 1.64, 1.92], "energy_meV_per_cell": [0.0, 8.2, 28.7, 59.1, 89.9, 112.6, 123.4, 124.6], "polar_shift_A": [0.32, 0.31, 0.29, 0.26, 0.2, 0.14, 0.07, 0.0], "potential's_step_V": [-1.65, -1.65, -1.56, -1.34, -1.04, -0.67, -0.31, 0.0], "bonds_at_the_top_A": ["Ga: 1 S at 2.21, 1 S at 2.29, 1 S at 2.32, 1 S at 2.33, 1 S at 3.17, 1 S at 3.40"], "largest_force_left_at_the_top_eV_per_A": 0.002}}, "r²SCAN+rVV10_structure_relaxed_from_a_polar_start": {"cell_A": [[3.0494, -1.7606, 0.0], [3.0494, 1.7606, 0.0], [0.0, 0.0, 20.0]], "fractional_positions": {"S": "0.0000 0.0000 0.3505; 0.3333 0.3333 0.5138; 0.0000 0.0000 0.6494", "Ga": "0.3333 0.3333 0.4044; 0.6667 0.6667 0.5916"}}, "run_times": ["r²SCAN+rVV10 relaxation in VASP, 5 runs (5 atoms): 202 to 1,565 s each on 8 vCPUs (AMD EPYC, Intel Xeon).", "r²SCAN+rVV10 single point and bands in VASP (5 atoms): 185 s on 16 vCPUs (AMD EPYC).", "r²SCAN+rVV10 relaxation in VASP, 5 runs (5 atoms): 608 to 1,392 s each on 16 vCPUs (AMD EPYC, Intel Xeon).", "r²SCAN+rVV10 elastic band in VASP (5 atoms): 1,027 s on 32 vCPUs (AMD EPYC).", "r²SCAN relaxation in VASP, 4 runs (5 atoms): 151 to 320 s each on 8 vCPUs (AMD EPYC, Intel Xeon).", "r²SCAN single point and bands in VASP (5 atoms): 78 s on 16 vCPUs (AMD EPYC).", "r²SCAN relaxation in VASP, 5 runs (5 atoms): 505 to 1,160 s each on 16 vCPUs (AMD EPYC, Intel Xeon).", "r²SCAN elastic band in VASP (5 atoms): 974 s on 32 vCPUs (AMD EPYC).", "PBEsol relaxation in VASP, 9 runs (5 atoms): 38 to 558 s each on 8 vCPUs (AMD EPYC, Intel Xeon).", "PBEsol single point and bands in VASP (5 atoms): 56 s on 8 vCPUs (AMD EPYC).", "PBEsol single point and bands with spin–orbit coupling in VASP (5 atoms): 295 s on 16 vCPUs (AMD EPYC).", "PBEsol elastic band in VASP (5 atoms): 499 s on 32 vCPUs (AMD EPYC).", "LDA relaxation in VASP, 9 runs (5 atoms): 37 to 528 s each on 8 vCPUs (AMD EPYC, Intel Xeon).", "LDA single point and bands in VASP (5 atoms): 51 s on 8 vCPUs (Intel Xeon).", "LDA elastic band in VASP (5 atoms): 554 s on 32 vCPUs (AMD EPYC).", "HSE06 single point in VASP, 3 runs (5 atoms): 274 to 855 s each on 32 vCPUs (AMD EPYC).", "r²SCAN+rVV10 single points with spin in VASP (5 atoms): 494 s on 16 vCPUs (AMD EPYC).", "r²SCAN+rVV10 single points with spin in VASP (5 atoms): 504 s on 8 vCPUs (Intel Xeon)."]}